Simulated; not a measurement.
{"formula": "Mn2HfGe4O12", "space_group": "P4/nbm", "property": "band gap", "method": {"name": "HSE06, without phonons or spin–orbit coupling, but for the values that name the coupling", "program": "dft", "known_error": "In our tests on eight chalcogenides of divalent manganese, HSE06 missed the measured gap by 0.3 eV on average, and was about 1 eV too narrow in the one oxide."}, "notes": ["Excitations within a partly filled d shell can absorb light far below this gap.", "That is with the moments along c, and is only an estimate, since a magnet's band edges may be other states in the two methods.", "The remaining notes are on the crystal's structure and ground state.", "r²SCAN+U can choose the wrong magnetic order, or give one to a crystal that really has none."], "values": {"band_gap_eV": 3.34, "gap_type": "direct", "valence_top_at": "Γ", "conduction_bottom_at": "Γ", "least_direct_gap_eV": 3.34, "band_gap_with_spin_orbit_eV": 3.34, "sizes_of_the_largest_moments_within_atomic_spheres_μB": {"Mn": 4.23}}, "structure": {"origin_choice": 2, "cell": {"a": 9.665, "c": 4.861}, "sites": [["Mn", "4e", 0, 0, 0], ["Hf", "2a", 0.25, 0.25, 0], ["Ge", "8l", 0.5156, 0.25, 0.5], ["O", "8m", 0.126, 0.874, 0.337], ["O", "16n", 0.074, 0.1687, 0.2365]], "relaxed_in": "r²SCAN+U (U = 1.7 eV on Mn)", "starting_structure": "a guess, made by putting other elements into another crystal's structure, and relaxing or resizing it with learned potentials"}, "ground_state": {"method": "r²SCAN+U", "program": "dft", "energy_above_hull_meV_per_atom": 0, "band_gap_eV": 2.31, "band_gap_with_spin_orbit_eV": 2.31, "magnetic_order": "antiferromagnetic"}, "notes_on_the_results": {"notes": ["Spin–orbit coupling doesn't change the gap in r²SCAN+U on this structure, and so is taken not to change HSE06's."]}, "run_times": {"this_property": ["HSE06 single point with band energies (38 atoms, 45 k-points, bands at 6 k-points, spin-polarised): 2.1 min on 32 vCPUs (Intel Xeon)."]}}